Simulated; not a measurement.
{"title": "Selective deposition: a molecule's loss from a full layer of iPrOH [isopropanol] on bare Cu(111), by H₂O [water]", "notation": "A star marks what is bound to the surface. Where an atom or a bond is called the face's, it may be the layer's.", "scope": "Only a few sorts of loss were searched, and “the by-product” is whatever leaves the layer. The co-reactant has to react within the layer. Any that splits elsewhere on the metal and diffuses in is left out. No other isomer of what leaves was searched.", "series": [{"series": "Selective deposition: a molecule's loss from a layer of iPrOH [isopropanol] on each surface, by H₂O [water]", "what_changes": "the surface"}, {"series": "Selective deposition: a molecule's loss from a layer of each inhibitor on bare Cu(111), by H₂O [water]", "what_changes": "the inhibitor"}, {"series": "Selective deposition: a molecule's loss from a layer of iPrOH [isopropanol] on bare Cu(111), by each co-reactant", "what_changes": "the co-reactant"}], "method": {"slab": "The slab was cut from the bulk crystal, with 4 atomic layers. The lowest 2 are held at the bulk's places. Its pattern was then repeated in a wider cell. It carries a layer of C₃H₇O from iPrOH, held by O–Cu bonds (iPrOH → C₃H₇O* + ½ H₂), with 5 in the cell, or 3.4 per nm². Learned potentials proposed that packing, and it's full by our own criterion. For each sort of loss up to three molecules were tried, from the half that the potential finds better held (or the nearest pairs, for a disulfide), and the easiest is given. A weaker one may go sooner, and the last ones later. For this record DFT relaxed all but the 54 held atoms of the slab's 163 (Cu₁₀₈C₁₅H₃₅O₅), in a periodic cell of 13.08 by 13.08 Å at 120° (1.48 nm²) that is 25 Å high.", "dft": "Plane-wave PAW DFT, with a cutoff of 540 eV (around which the plane waves fade out), a 2×2 mesh of k-points shifted from Γ by 0.5 and 0.5 of a step, Gaussian smearing of 0.2 eV and a dipole correction. Each gas is one molecule in a box, at the same cutoff. Structures were converged on r²SCAN+rVV10's own forces, to 0.03 eV/Å unless a doubt says otherwise, by our optimiser, in which a learned potential only chooses the next point. Each energy is then a single point with a search for lower electronic states, magnetic ones included. The values in optB88-vdW, rev-vdW-DF2 and RPBE are such single points on r²SCAN+rVV10's structures, and not those methods' own minima or saddles. RPBE has no dispersion term, so can put a state that dispersion binds, as it does a large adsorbed molecule, far too high.", "search_for_poses": "The bound state is the lowest unreacted one that the searches for reactions met, so only places near the reacting sites were tried.", "search_for_reactions": "The sorts of reaction were chosen by rule, from the molecule's groups and the face's sites. Each was searched with the potential PET-MAD (PET-MAD-S 1.6, learned from r²SCAN without spin), with D3(BJ) added, from many docked starts at a few sites of each kind, by climbing from half-made bonds and by driving them. DFT followed the likeliest paths of the likeliest sorts, going by their tops and by how firmly their products are held. A product is its own path's, and a lower one may lie at another site. A saddle has a negative curvature in DFT, and was followed down on both sides. No barrier was searched for between the gas, the bound state and a path's own start. A lower path, or another reaction altogether, may exist.", "warnings": "The optimiser's points go through the program's interface for dynamics, which can warn of a trajectory's energy whenever the search jumps to an unrelated structure. A real change of electronic state at a given structure shows against its single point, and is then listed as a doubt.", "states": "All of these are r²SCAN+rVV10's, unless a key names another method. An atom's number is its place in the cell, and a bonded neighbour is any atom within about 1.3 times the sum of the covalent radii, which at a saddle can be a mere contact. Energies count from the surface before the step, with any arriving gas far away. An imaginary wavenumber is from DFT's curvature along a direction that the optimiser's model gave, so its size is a lower limit. Where a molecule has no bound empty level, its LUMO is a state of its box. A d band's centre is taken from 10 eV below the Fermi level to 5 eV above. The dipole is the whole cell's, and is positive where its positive end is on top. Lists of vibrations hold the other atoms still, and so can give a smaller imaginary one. Positions are those of the molecule and the atoms that hold it, with the vacuum along +z."}, "known_errors": ["This method's transition states missed our check against measurements: r²SCAN+rVV10 put 18 of 19, mostly of small molecules on silicon and metals, lower against the gas than experiments do, and was off by 0.38 eV on average (76% of their mean size, or 3.7 decades in a rate at 250 °C), and rev-vdW-DF2 by 0.30 eV (59%). A second check judged r²SCAN+rVV10's mean errors by pass marks that we fixed beforehand. Its measurements are mostly of small molecules, and its desorptions mostly of weakly bound ones, near 200 K. The 55 free-energy barriers to desorption from metals were 22% off, mostly too high, which passes, but is no better than guessing one value for all (rev-vdW-DF2 was 30% off, mostly too low, and misses). Without Au and Ag r²SCAN+rVV10's error is 32%, which would miss. The 31 on bare oxides and graphite were 18% off, which passes (rev-vdW-DF2 was 29% off, and misses). The 20 prefactors of desorption were 1.5 decades off, mostly too high, which only just passes, but is no better than guessing one value for all. The 16 free-energy barriers to a first reaction on metals were 26% off, mostly too low, which misses (rev-vdW-DF2 was 26% off, mostly too low, and misses). The 14 free-energy barriers to a layer's decomposition on metals were 51% off, mostly too high, which misses, and is no better than guessing one value for all (rev-vdW-DF2 was 50% off, and misses). The worst was four times too high, in a perfect layer that left its fragments no free site, and 3 more layers gave no value. The 10 chances that a precursor reacts at a collision were 4.2 decades off, too high in 8, which misses, and is no better than guessing one value for all (rev-vdW-DF2 was 4.0 decades off, too high in 8, and misses). About half of those references are our estimates from the dose that saturates a face, whereas the calculation is for its best site. The 12 chances that H₂ or CH₄ reacts at a collision with a metal were 1.6 decades off, too high in 12, which passes (rev-vdW-DF2 was 1.0 decades off, too high in 10, and passes). The 43 full layers' densities were 27% off, which misses. On metals the outcome was right for 42 of 43 molecules that react on heating, and 18 of 27 that leave whole, which misses. Another 5 of its slowest cases hadn't ended. No rate was checked for a precursor of Mo, Ru or Hf, on a native oxide, or for any precursor on a layer.", "Outside the rates, energies are electronic ones, extrapolated to no smearing, with no zero-point, thermal or entropy terms and no spin–orbit coupling. They hold for this slab and coverage, and the slab's size wasn't varied for this case.", "The layer is one small, perfect patch, and its neighbours' rearranging adds noise to every energy. A molecule beside a gap, a step or an earlier loss may go much sooner. One that has made further bonds to the face or to its neighbours, which this layer leaves out, may go much later.", "These are calculated steps on ideal slabs, and no forecast of whether or where a film grows, even where the methods agree. A rule that we built on such steps called 22 of 50 published cases of selective deposition rightly (44%), where always saying “no selectivity” gets 25."], "binding": {"value": {"quantity": "adsorption energy, which is negative where it binds. With its sign turned it's the barrier to desorption, if none lies in the way of adsorption", "eV": {"r²SCAN+rVV10": -0.39, "optB88-vdW": -0.34, "rev-vdW-DF2": -0.28, "RPBE": 0.16}, "agreement": "The slab's 3 methods with dispersion agree on the sign, and span 0.11 eV, or 28% of r²SCAN+rVV10's value. RPBE, without dispersion, has the opposite sign to r²SCAN+rVV10."}, "held_by": "no bond or hydrogen bond, going by distances", "shortest_distances_Å": {"its H to the face's Cu": 2.52}, "states": {"the surface alone": {"bonded_neighbours_Å": {"Cu88": "9 Cu at 2.44 to 2.51", "Cu92": "O156 2.01, 9 Cu at 2.44 to 2.65"}, "bader_charges_e": {"Cu88": -0.05, "Cu92": 0.18}, "work_function_eV": 3.33, "d_band_centres_from_the_fermi_level_eV": {"Cu88": -2.68, "Cu92": -2.75}, "dipole_e_Å": 1.33}, "the free molecule": {"bonded_neighbours_Å": {"O164": "H165 0.96, H166 0.96", "H166": "O164 0.96"}, "bader_charges_e": {"O164": -1.13, "H166": 0.57}, "homo_lumo_gap_eV": {"r²SCAN+rVV10": 7.22}}, "the bound molecule": {"bonded_neighbours_Å": {"Cu88": "9 Cu at 2.45 to 2.51", "Cu92": "O156 2.02, 9 Cu at 2.44 to 2.64", "O164": "H165 0.97, H166 0.97", "H166": "O164 0.97"}, "bader_charges_e": {"Cu88": -0.04, "Cu92": 0.18, "O164": -1.16, "H166": 0.55, "sum over the atoms from the gas": -0.06}, "work_function_eV": 3.56, "dipole_e_Å": 1.14}}, "vibrations": {"method": "r²SCAN+rVV10, harmonic, with imaginary wavenumbers written as negative", "moving_atoms": "H2O", "zero_point_energy_less_the_reactants_eV": 0.04, "wavenumbers_per_cm": [3767, 3615, 1612, 329, 208, 173, 94, 90, 49]}, "positions_Å": "Cu88 5.06 3.76 12.11; Cu92 5.04 1.30 12.20; O164 5.15 3.12 15.20; H165 6.01 3.21 14.77; H166 4.57 2.94 14.44"}, "reactions": [{"sort": "the group's replacement by the co-reactant", "equation": "C₃H₇O* + H₂O → iPrOH + OH*", "reacting_bonds": {"where_the_path's_search_began": "at a Cu atom bonded to nine Cu and one O, for the second molecule that was tried", "bonds_to_form": ["H165–O134"], "bonds_to_break": ["O164–H165"], "pairs_that_the_search_drew_together": ["O164–Cu89"], "bonds_free_to_break_or_stay": ["O134–Cu89", "O134–Cu99", "O134–Cu108"]}, "outcome": "Two saddles were found on the path.", "values": [{"quantity": "barrier, from the bound molecule to the highest saddle", "eV": {"r²SCAN+rVV10": 0.16, "optB88-vdW": 0.1, "rev-vdW-DF2": 0.08, "RPBE": -0.03}, "agreement": "The slab's 3 methods with dispersion span 0.08 eV, or 50% of r²SCAN+rVV10's value."}, {"quantity": "energy of the highest saddle, from the reactants apart", "eV": {"r²SCAN+rVV10": -0.23, "optB88-vdW": -0.25, "rev-vdW-DF2": -0.2, "RPBE": 0.14}, "agreement": "The slab's 3 methods with dispersion agree on the sign, and span 0.05 eV, or 22% of r²SCAN+rVV10's value. RPBE, without dispersion, has the opposite sign to r²SCAN+rVV10."}, {"quantity": "reaction energy with all the products on the surface, from the reactants apart", "eV": {"r²SCAN+rVV10": -0.36, "optB88-vdW": -0.31, "rev-vdW-DF2": -0.27, "RPBE": 0.11}, "agreement": "The slab's 3 methods with dispersion agree on the sign, and span 0.09 eV, or 25% of r²SCAN+rVV10's value. RPBE, without dispersion, has the opposite sign to r²SCAN+rVV10."}, {"quantity": "reaction energy with the by-product in the gas, from the reactants apart", "eV": {"r²SCAN+rVV10": 0.53, "optB88-vdW": 0.58, "rev-vdW-DF2": 0.46, "RPBE": -0.37}, "agreement": "The slab's 3 methods with dispersion agree on the sign, and span 0.12 eV, or 23% of r²SCAN+rVV10's value. RPBE, without dispersion, has the opposite sign to r²SCAN+rVV10."}, {"quantity": "desorption energy of the by-product, which includes the surface's relaxation afterwards, with no barrier searched for", "eV": {"r²SCAN+rVV10": 0.89, "optB88-vdW": 0.88, "rev-vdW-DF2": 0.73, "RPBE": -0.48}, "agreement": "The slab's 3 methods with dispersion agree on the sign, and span 0.16 eV, or 18% of r²SCAN+rVV10's value. RPBE, without dispersion, has the opposite sign to r²SCAN+rVV10."}], "states": [{"state": "the path's start", "is": "a minimum", "energy_eV": -0.27, "lengths_Å": {"H165–O134": 1.36, "O164–H165": 1.08, "O164–Cu89": 3.32, "O134–Cu89": 3.11, "O134–Cu99": 3.18, "O134–Cu108": 1.95}, "other_bonds_since_the_reactants": "Cu107–O164 formed"}, {"state": "saddle 1", "is": "a saddle", "energy_eV": -0.26, "lengths_Å": {"H165–O134": 1.23, "O164–H165": 1.17, "O164–Cu89": 3.29, "O134–Cu89": 3.15, "O134–Cu99": 3.23, "O134–Cu108": 1.98}, "angles_deg": {"O164–H165–O134": 168, "Cu89–O134–H165": 73, "Cu99–O134–H165": 121, "Cu108–O134–H165": 101}, "imaginary_wavenumber_per_cm": 326, "bonded_neighbours_Å": {"Cu89": "9 Cu at 2.45 to 2.56", "Cu99": "9 Cu at 2.45 to 2.56", "Cu108": "O134 1.98, 9 Cu at 2.47 to 2.62", "O134": "H165 1.23, C132 1.42, Cu108 1.98", "O164": "H166 0.96, H165 1.17, Cu107 2.02", "H165": "O164 1.17, O134 1.23"}, "bader_charges_e": {"Cu89": -0.01, "Cu99": -0.01, "Cu108": 0.22, "O134": -1.18, "O164": -1.19, "H165": 0.64}, "work_function_eV": 3.5, "dipole_e_Å": 1.19, "other_bonds_since_the_reactants": "Cu107–O164 formed"}, {"state": "intermediate 1", "is": "a minimum", "energy_eV": -0.29, "lengths_Å": {"H165–O134": 1.06, "O164–H165": 1.42, "O164–Cu89": 3.23, "O134–Cu89": 3.24, "O134–Cu99": 3.31, "O134–Cu108": 2.05}, "other_bonds_since_the_reactants": "Cu107–O164 formed"}, {"state": "saddle 2", "is": "a saddle", "energy_eV": -0.23, "lengths_Å": {"H165–O134": 1.02, "O164–H165": 1.48, "O164–Cu89": 2.67, "O134–Cu89": 3.26, "O134–Cu99": 3.3, "O134–Cu108": 2.1}, "angles_deg": {"O164–H165–O134": 163, "Cu89–O134–H165": 59, "Cu99–O134–H165": 104, "Cu108–O134–H165": 96}, "imaginary_wavenumber_per_cm": 148, "bonded_neighbours_Å": {"Cu89": "9 Cu at 2.46 to 2.56", "Cu99": "9 Cu at 2.46 to 2.56", "Cu108": "O134 2.10, 9 Cu at 2.48 to 2.63", "O134": "H165 1.02, C132 1.44, Cu108 2.10", "O164": "H166 0.96, Cu107 1.95", "H165": "O134 1.02"}, "bader_charges_e": {"Cu89": 0.06, "Cu99": -0.02, "Cu108": 0.19, "O134": -1.18, "O164": -1.2, "H165": 0.65}, "work_function_eV": 3.41, "dipole_e_Å": 1.27, "other_bonds_since_the_reactants": "Cu107–O164 formed"}, {"state": "the path's end", "is": "a minimum", "energy_eV": -0.36, "lengths_Å": {"H165–O134": 1.0, "O164–H165": 1.56, "O164–Cu89": 2.07, "O134–Cu89": 3.28, "O134–Cu99": 3.36, "O134–Cu108": 2.16}, "bonded_neighbours_Å": {"Cu89": "O164 2.07, 9 Cu at 2.45 to 2.57", "Cu99": "9 Cu at 2.47 to 2.56", "Cu108": "O134 2.16, 9 Cu at 2.47 to 2.63", "O134": "H165 1.00, C132 1.44, Cu108 2.16", "O164": "H166 0.96, Cu107 2.06, Cu89 2.07", "H165": "O134 1.00"}, "bader_charges_e": {"Cu89": 0.18, "Cu99": -0.03, "Cu108": 0.17, "O134": -1.17, "O164": -1.21, "H165": 0.64}, "work_function_eV": 3.31, "dipole_e_Å": 1.35, "other_bonds_since_the_reactants": "Cu107–O164 formed"}, {"state": "the surface after the step", "is": "a minimum", "lengths_Å": {"O164–Cu89": 2.05}, "bonded_neighbours_Å": {"Cu89": "O164 2.05, 9 Cu at 2.45 to 2.58", "Cu99": "9 Cu at 2.46 to 2.58", "Cu108": "O164 2.00, 9 Cu at 2.45 to 2.65", "O164": "H166 0.96, Cu108 2.00, Cu107 2.03, Cu89 2.05"}, "bader_charges_e": {"Cu89": 0.18, "Cu99": -0.03, "Cu108": 0.2, "O164": -1.21}, "work_function_eV": 3.39, "dipole_e_Å": 1.28, "other_bonds_since_the_reactants": "Cu107–O164 and Cu108–O164 formed"}, {"state": "the leaving gas", "is": "a molecule of C₃H₈O", "lengths_Å": {"H165–O134": 0.96}, "bonded_neighbours_Å": {"O134": "H165 0.96, C132 1.43", "H165": "O134 0.96"}, "bader_charges_e": {"O134": -1.11, "H165": 0.55}, "homo_lumo_gap_eV": {"r²SCAN+rVV10": 6.31}}], "vibrations_at_its_top": {"method": "r²SCAN+rVV10, harmonic, with imaginary wavenumbers written as negative", "moving_atoms": "C3H9O2", "zero_point_energy_less_the_reactants_eV": 0.04, "wavenumbers_per_cm": [3781, 3101, 3095, 3088, 3051, 3014, 2958, 2887, 2557, 1568, 1489, 1474, 1458, 1452, 1394, 1377, 1347, 1343, 1181, 1143, 1132, 983, 954, 938, 923, 828, 657, 504, 488, 386, 372, 301, 278, 223, 180, 165, 130, 111, 89, 71, 57, -153]}, "positions_Å": {"saddle 2": "Cu89 7.25 5.01 12.13; Cu99 9.46 6.29 12.10; Cu107 5.05 6.25 12.21; Cu108 7.34 7.55 12.23; C131 7.86 6.48 16.48; C132 8.41 7.07 15.19; C133 9.23 8.31 15.43; O134 7.31 7.42 14.33; H135 7.27 7.23 17.01; H136 7.22 5.62 16.28; H137 8.68 6.16 17.13; H138 9.03 6.31 14.67; H139 9.60 8.71 14.48; H140 8.64 9.08 15.93; H141 10.10 8.08 16.05; O164 5.52 5.74 14.03; H165 6.61 6.68 14.38; H166 5.34 4.85 14.35", "the surface after the step": "Cu89 7.26 4.99 12.19; Cu99 9.48 6.30 12.11; Cu107 5.02 6.27 12.19; Cu108 7.34 7.57 12.16; O164 6.54 6.35 13.53; H166 6.59 6.32 14.49"}}], "rates": {"about": "Rates are by transition-state theory, from each named method's energies on r²SCAN+rVV10's structures, with a value for each temperature. The spread is the range of the methods' logarithms. rev-vdW-DF2 and optB88-vdW are close kin, so their agreement shows little. Gases are ideal, with their translation, rigid rotation, symmetry number and spin. Calculated vibrations are r²SCAN+rVV10's harmonic ones, of the whole molecule and of the surface's light atoms that it engages. A small imaginary one counts as real, and any under 50 cm⁻¹ is raised to that. Every site is taken to cover 0.2 nm², to match the calculated one, to ignore its neighbours and to trap each molecule that strikes it while it's empty. Desorption follows from that by detailed balance. “At once” marks a constant over kT/h, about 10¹³ s⁻¹, where this theory fails and no spread is given. A reaction's rate is how fast an unreacted site is converted for good, if that were its only reaction. A layer's group that leaves as a molecule counts as lost only once it's in the gas. The rate includes the wait for a molecule, so it can't exceed the collisions, and methods that all reach that limit may still differ on the barrier. Tunnelling, other conformers and a weakly bound molecule's free gliding are left out, so the spread isn't the whole error. These are single steps on an ideal face, and not rates of growth.", "celsius": [150, 250, 350, 450], "gas_pressure_Pa": 10, "log10_collisions_with_a_site_per_second": [4.8, 4.7, 4.7, 4.7], "the_whole_molecule": {"vibrations": "calculated", "entropy_of_adsorption_J_per_mol_K_at_250_C_and_1_bar": -106, "desorption": {"log10_prefactor_per_second_at_250_C": 14.1, "arrhenius_activation_energy_eV_at_250_C": {"r²SCAN+rVV10": 0.3, "rev-vdW-DF2": 0.19, "optB88-vdW": 0.25}, "log10_rate_constant_per_second": {"r²SCAN+rVV10": [10.5, 11.2, 11.6, 11.9], "rev-vdW-DF2": [11.8, 12.2, 12.5, 12.7], "optB88-vdW": [11.1, 11.7, 12.0, 12.3], "spread": [1.3, 1.0, 0.9, 0.8]}}, "log10_share_of_sites_taken_if_it_did_not_react": {"r²SCAN+rVV10": [-5.7, -6.5, -7.0, -7.3], "rev-vdW-DF2": [-7.0, -7.5, -7.8, -8.0], "optB88-vdW": [-6.3, -6.9, -7.3, -7.6], "spread": [1.3, 1.0, 0.8, 0.7]}}, "reactions": [{"equation": "C₃H₇O* + H₂O → iPrOH + OH*", "vibrations": "calculated", "over_its_transition_state_from_the_bound_molecule": {"log10_prefactor_per_second_at_250_C": 11.1, "arrhenius_activation_energy_eV_at_250_C": {"r²SCAN+rVV10": 0.12, "rev-vdW-DF2": 0.05, "optB88-vdW": 0.06}, "log10_rate_constant_per_second": {"r²SCAN+rVV10": [9.6, 9.9, 10.1, 10.2], "rev-vdW-DF2": [10.5, 10.6, 10.7, 10.7], "optB88-vdW": [10.4, 10.5, 10.6, 10.7], "spread": [0.9, 0.7, 0.6, 0.5]}}, "log10_reverse_rate_constant_per_second": {"r²SCAN+rVV10": [11.7, 11.9, 12.1, 12.2], "rev-vdW-DF2": [12.3, 12.4, 12.5, 12.6], "optB88-vdW": [12.4, 12.5, 12.6, 12.6], "spread": [0.7, 0.6, 0.5, 0.4]}, "desorption_of_its_by_product": {"log10_prefactor_per_second_at_250_C": 17.6, "arrhenius_activation_energy_eV_at_250_C": {"r²SCAN+rVV10": 0.81, "rev-vdW-DF2": 0.65, "optB88-vdW": 0.8}, "log10_rate_constant_per_second": {"r²SCAN+rVV10": [7.9, 9.7, 11.0, 11.9], "rev-vdW-DF2": [9.8, 11.3, 12.3, 13.0], "optB88-vdW": [8.0, 9.8, 11.0, 11.9], "spread": [1.9, 1.6, 1.3, 1.1]}}, "log10_chance_that_a_colliding_molecule_reacts_before_it_leaves": {"r²SCAN+rVV10": [-4.7, -3.4, -2.7, -2.2], "rev-vdW-DF2": [-3.8, -2.8, -2.2, -2.1], "optB88-vdW": [-5.2, -3.9, -3.0, -2.4], "spread": [1.4, 1.1, 0.8, 0.3]}, "log10_rate_per_site_per_second": {"r²SCAN+rVV10": [0.1, 1.3, 2.0, 2.5], "rev-vdW-DF2": [1.0, 2.0, 2.5, 2.6], "optB88-vdW": [-0.4, 0.9, 1.7, 2.3], "spread": [1.4, 1.1, 0.8, 0.3]}}]}, "run_times": ["r²SCAN+rVV10 relaxation, with the learned potential PET-MAD choosing the steps, 6 runs (154 to 166 atoms): 261 to 1,265 s each on 16 vCPUs (AMD EPYC, Intel Xeon).", "r²SCAN+rVV10 single point, with a search for lower electronic states, 11 runs (154 to 166 atoms): 1,052 to 3,358 s each on 16 vCPUs (AMD EPYC, Intel Xeon).", "r²SCAN+rVV10 relaxation of a molecule in the DFT code, with the learned potential PET-MAD choosing the steps, 2 runs (3 to 12 atoms): 14 to 48 s each on 8 vCPUs (AMD EPYC, Intel Xeon).", "r²SCAN+rVV10 single point of a molecule in the DFT code, with a search for lower electronic states, 2 runs (3 to 12 atoms): 15 to 66 s each on 8 vCPUs (AMD EPYC, Intel Xeon).", "search for the step's paths with the learned potential PET-MAD and D3(BJ) (166 atoms): 6,231 s on 32 vCPUs (AMD EPYC).", "r²SCAN+rVV10 search for saddles and their ends in the DFT code, with the learned potential PET-MAD choosing the steps (166 atoms): 7,915 s on 16 vCPUs (AMD EPYC).", "anneals by molecular dynamics, and relaxations with a learned potential, and not DFT (154 atoms): 51 s on one shared H100.", "rev-vdW-DF2 single point of a molecule in the DFT code, with a search for lower electronic states, 2 runs (3 to 12 atoms): 9 to 92 s each on 8 vCPUs (AMD EPYC, Intel Xeon).", "optB88-vdW single point of a molecule in the DFT code, with a search for lower electronic states, 2 runs (3 to 12 atoms): 16 to 92 s each on 8 vCPUs (AMD EPYC, Intel Xeon).", "RPBE single point of a molecule in the DFT code, with a search for lower electronic states, 2 runs (3 to 12 atoms): 6 to 65 s each on 8 vCPUs (AMD EPYC, Intel Xeon).", "rev-vdW-DF2 single point, with a search for lower electronic states (163 atoms): 1,105 s on 16 vCPUs (Intel Xeon).", "optB88-vdW single point, with a search for lower electronic states (163 atoms): 518 s on 16 vCPUs (AMD EPYC).", "RPBE single point, with a search for lower electronic states (163 atoms): 668 s on 16 vCPUs (AMD EPYC).", "rev-vdW-DF2 single points on 5 structures in the DFT code, with a search for lower electronic states (166 atoms): 8,036 s on 16 vCPUs (Intel Xeon).", "optB88-vdW single points on 5 structures in the DFT code, with a search for lower electronic states (166 atoms): 4,962 s on 16 vCPUs (Intel Xeon).", "RPBE single points on 5 structures in the DFT code, with a search for lower electronic states (166 atoms): 4,783 s on 16 vCPUs (Intel Xeon).", "r²SCAN+rVV10 force constants by finite differences in the DFT code, 5 runs (154 to 166 atoms): 2,068 to 12,849 s each on 16 vCPUs (Intel Xeon).", "r²SCAN+rVV10 force constants by finite differences in the DFT code, 2 runs (3 to 12 atoms): 57 to 692 s each on 8 vCPUs (AMD EPYC, Intel Xeon)."]}